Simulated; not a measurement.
{"formula": "Ca4Sb2S", "space_group": "I-42d", "property": "surface energy and band edges", "of": {"face": "(1 1 0)", "termination": "Ca (out of CaSb), with Ca at 0.91 Å, Sb (out of CaSb) at 1.66 Å and S at 2.45 Å beneath it as cut"}, "method": {"name": "r²SCAN+rVV10 on a slab, with HSE06 for the band edges that are marked so", "program": "dft", "known_error": "In our tests on ten faces, ionisation energies were on average 0.4 eV off in HSE06 and 0.8 in r²SCAN, and up to 1.1 and 1.7 too low (MgO), and seven faces' affinities 0.3 and 0.4 eV off on average, and up to 0.9 and 1.2; the surface energy is untested."}, "notes": ["The band edges are the crystal's own, and leave out the face's states in the gap.", "The cut isn't flat, but goes round some atoms.", "The slab is bare and stoichiometric. A learned potential (PET-OMat) chose its cut and starting positions, from which r²SCAN+rVV10 relaxed it, with its middle held. A reconstruction may have been missed.", "The remaining notes are on the crystal's structure and ground state.", "The gap in r²SCAN+rVV10 is typically 20 to 30% too narrow, by our tests.", "With spin–orbit coupling a gap in r²SCAN+rVV10 is usually too narrow, so it needn't be nearer the real one than the gap without."], "caution": "Some of these results are doubtful; see the notes after them.", "structure": {"cell": {"a": 9.103, "c": 9.419}, "sites": [["Ca", "16e", 0.071, 0.1903, 0.3041], ["Sb", "8d", 0.3724, 0.25, 0.125], ["S", "4a", 0, 0, 0]], "relaxed_in": "r²SCAN+rVV10", "starting_structure": "a calculated one from the Materials Project", "slab": {"atoms": 42, "thickness_A": 19.3, "surface_cell": {"a": 7.98, "b": 7.98, "gamma": 107.6}}}, "values": {"surface_energy_J_per_m2": 0.92, "ionisation_energy_eV": 2.54, "electron_affinity_eV": 1.07, "ionisation_energy_hse06_eV": 2.61, "electron_affinity_hse06_eV": 0.84, "gap_at_face_eV": 0.73, "empty_surface_states_below_conduction_bottom_eV": 0.74, "tensile_surface_stress_averaged_over_directions_N_per_m": 0.8, "outer_atoms_move_out_from_slab_middle_A": {"Ca": -0.97}}, "ground_state": {"method": "r²SCAN+rVV10", "program": "dft", "energy_above_hull_meV_per_atom": 68, "magnetic_order": "none"}, "notes_on_the_results": {"notes": ["Relaxing forms new Ca–Sb bonds of 3.09 Å in place of severed ones.", "It moves Ca atoms by up to 2.0 Å, so the values are of a face that has rearranged, and may no longer end as it was cut.", "The cut breaks 19.8 Ca–Sb (3.05 to 3.39 Å) bonds per nm², besides 6.6 Ca–S (3.41 Å) contacts, for the two new faces together.", "The values leave out spin–orbit coupling, which takes the crystal's gap from 1.47 to 1.32 eV, and can move both band edges.", "Another cut of this face, which the learned potential puts about as low or lower, wasn't calculated to the end or failed a check."]}, "run_times": {"this_property": ["The learned potential PET-OMat, first guess at the structure, which DFT may not use (14 atoms): 7 s on 4 vCPUs (Intel Xeon).", "The learned potential PET-OMat, screening and relaxations of candidate slabs, 5 runs (at most 128 atoms): from 71 s (1 face) to 5.4 min (12 faces) on 16 vCPUs, summing to 12 min.", "r²SCAN+rVV10 single point, 32 runs: from 8 s (28 atoms, 9 k-points, cell with vacuum) to 8.9 min (140 atoms, 18 k-points, cell with vacuum) on 16 vCPUs, summing to 74 min.", "r²SCAN+rVV10 single point, 5 runs (14 atoms): from 17 s (54 k-points) to 51 s (42 k-points) on 4 vCPUs (Intel Xeon), summing to 2.7 min.", "r²SCAN+rVV10 relaxation in a fixed cell, 8 runs (cell with vacuum): from 19 s (42 atoms, 4 k-points, 5 steps) to 5.3 min (140 atoms, 6 k-points, 6 steps) on 16 vCPUs, summing to 12 min.", "r²SCAN+rVV10 single point with band energies, 3 runs (cell with vacuum): from 83 s (42 atoms, 16 k-points, bands at 20 k-points) to 7.3 min (140 atoms, 8 k-points, bands at 10 k-points) on 16 vCPUs (AMD EPYC), summing to 12 min.", "r²SCAN+rVV10 single point with band energies, 2 runs (14 atoms, bands at 1 k-point): 14 s (45 k-points) and 15 s (3×3×3 k-mesh) on 4 vCPUs (Intel Xeon).", "HSE06 single point, 4 runs: from 39 s (14 atoms, 45 k-points) to 5.0 min (56 atoms, 6 k-points, cell with vacuum) on 16 vCPUs, summing to 12 min.", "Together these used 33 vCPU-hours.", "These runs were for 9 cuts of its faces together."]}}